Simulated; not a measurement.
{"formula": "Tl2UTe3O12", "space_group": "R-3m", "property": "magnetic ground state among collinear orders", "method": {"name": "r²SCAN", "program": "dft", "known_error": "On compounds of Ce, Yb and the actinides in our tests, it told rightly whether a magnet has a net moment or is an antiferromagnet in 29 of 41, and gave moments to 30 of 43 that have no magnetic order. Its competing phases and elements may have used any of our builds. Put on one zero, their energies agreed within 0.13 meV per atom in nine of ten, but about one magnetic run in fifty ended in another state."}, "notes": ["The moments are spins alone, and a site's is that within a sphere whose radius is about 0.4 of its atom's shortest bond.", "The values with spin–orbit coupling rest on a further run, with no atom moved and the spins started along c. All the others leave it out. A small change in an actinide's spin doesn't show that the coupling matters little.", "A partly filled 5f shell has several states in r²SCAN, and a calculation can end in one that is up to 0.1 eV per atom above the lowest, with another gap and another ranking of the magnetic orders.", "The moments on uranium are the spins alone, without the orbital moment, which opposes the spin and is usually as large or larger. The real moments on uranium, and their order, may be quite different, or they may vanish.", "r²SCAN can give a metal moments that are too large, or that the real one lacks, and can choose the wrong order."], "caution": "Some of these results are doubtful; see the notes after them.", "values": {"magnetic_order": "antiferromagnetic", "kind_of_order_is_decided_in_this_method": false, "net_moment_μB_per_formula_unit": 0.0, "site_moments_μB": {"U": [0.94, -0.94]}, "with_spin_orbit": {"sizes_of_spin_moments_μB": {"U": 0.87}}, "without_it_on_the_same_k_points": {"sizes_of_spin_moments_μB": {"U": 0.94}}, "list_of_orders": [{"order": "parallel spins", "energy_meV_per_magnetic_atom": 0}, {"order": "the ground state's order (spins opposed in 2/3 of the U–U pairs at 7.34 Å and 2/3 at 7.60 Å)", "energy_meV_per_magnetic_atom": 0.4}, {"order": "spins opposed in 2/3 of the U–U pairs at 7.34 Å and 1/3 at 7.60 Å", "energy_meV_per_magnetic_atom": 2.0}, {"order": "spins opposed in none of the U–U pairs at 7.34 Å and all at 7.60 Å", "energy_meV_per_magnetic_atom": 5.0}]}, "structure": {"cell": {"a": 7.336, "c": 18.935}, "sites": [["Tl", "6c", 0, 0, 0.3918], ["U", "3a", 0, 0, 0], ["Te", "9d", 0.5, 0, 0.5], ["O", "18h", 0.1363, 0.8637, 0.9332], ["O", "18h", 0.1312, 0.8688, 0.184]], "relaxed_in": "r²SCAN", "starting_structure": "a calculated one from the Alexandria database"}, "ground_state": {"method": "r²SCAN", "program": "dft", "energy_above_hull_meV_per_atom": 33}, "notes_on_the_results": {"notes": ["By their coarse meshes of k-points, the list's energies can be several meV off.", "The magnetic order is undecided, since the lowest states are too close to rank with confidence. One of them has a net moment of 1.2 μB per formula unit, and the values are for another. Spins are opposed in 2/3 of the U–U pairs at 7.34 Å and in 2/3 at 7.60 Å. The spins form alternating (012) layers, 5.3 Å apart. With its spins parallel, the net moment is 1.16 μB per formula unit, which counts the spin outside the spheres too.", "This is the lowest state found from five collinear starts. The list's distances and energies, per U, are from rougher runs with fewer k-points, on the structure relaxed from parallel spins. With the two compared states relaxed and with the full k-points, this state lies 0.6 meV per U below parallel spins. The list leaves out the state without moments, which lies at +547.", "The ground state's Fermi level lies about 0.7 eV above a gap of about 1.8 eV, with 4 electrons between them for every 36 atoms. r²SCAN puts the filled 5f levels of uranium too high and the empty ones too low, which can close a gap. Such salts are usually insulators, so the real crystal may well have a gap."]}}